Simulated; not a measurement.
{"formula": "Na2Ti4O9", "space_group": "C2/m", "property": "infrared spectrum", "method": {"name": "r²SCAN, from the harmonic vibrations at Γ and the Born charges", "program": "dft", "known_error": "In our tests of r²SCAN on 200 measured infrared and Raman lines of 41 crystals, half of the frequencies were within 1.6% and nine in ten within 7%, soft ones worst, but no intensity was compared with a measurement."}, "notes": ["By symmetry, the optical modes are 30Ag + 15Bg, seen in Raman spectra alone; and 14Au + 28Bu, seen in infrared spectra alone.", "Only a few kinds of bond are examined in naming a mode's motion, so it may also stretch others.", "The lines are at their harmonic, transverse frequencies, and a negative one is imaginary. Stability away from Γ wasn't calculated. Intensities are areas, averaged over directions and for a mole of the formula as it's written. A relative one has the largest as 100, and is null where symmetry forbids the line. Brackets give the direction of the field that is absorbed. Only the main shares of the kinetic energy are given.", "The remaining notes are on the crystal's structure and ground state.", "In a wide-gap oxide of Ti, V, Nb, Ta, Mo or W, the gap in r²SCAN is typically 0 to 15% below the measured edge of absorption, by our tests."], "caution": "Some of these results are doubtful; see the notes after them.", "values": {"infrared_active_lines": 42, "strongest_line_cm-1": 477, "its_intensity_km_per_mol": 5622, "total_intensity_km_per_mol": 18695, "highest_polar_longitudinal_frequency_cm-1": 976, "lines": [{"frequency_cm-1": -21, "symmetry": "Bg", "relative_intensity": null, "raman_active": true, "kinetic_energy": "Na 59%, O 28%"}, {"frequency_cm-1": 55, "symmetry": "Bu (⊥ b)", "relative_intensity": 3, "raman_active": false, "kinetic_energy": "Na 85%"}, {"frequency_cm-1": 78, "symmetry": "Au (∥ b)", "relative_intensity": 0, "raman_active": false, "kinetic_energy": "Na 85%"}, {"frequency_cm-1": 83, "symmetry": "Ag", "relative_intensity": null, "raman_active": true, "kinetic_energy": "Na 90%"}, {"frequency_cm-1": 99, "symmetry": "Bu (⊥ b)", "relative_intensity": 0, "raman_active": false, "kinetic_energy": "O 38%, Na 31%, Ti 31%"}, {"frequency_cm-1": 102, "symmetry": "Bg", "relative_intensity": null, "raman_active": true, "kinetic_energy": "Na 44%, Ti 32%, O 24%"}, {"frequency_cm-1": 104, "symmetry": "Au (∥ b)", "relative_intensity": 0, "raman_active": false, "kinetic_energy": "O 49%, Ti 34%, Na 16%"}, {"frequency_cm-1": 107, "symmetry": "Ag", "relative_intensity": null, "raman_active": true, "kinetic_energy": "Ti 37%, Na 36%, O 26%"}, {"frequency_cm-1": 112, "symmetry": "Bu (⊥ b)", "relative_intensity": 0, "raman_active": false, "kinetic_energy": "Na 72%, O 17%"}, {"frequency_cm-1": 118, "symmetry": "Bg", "relative_intensity": null, "raman_active": true, "kinetic_energy": "Na 57%, O 32%"}, {"frequency_cm-1": 119, "symmetry": "Ag", "relative_intensity": null, "raman_active": true, "kinetic_energy": "Na 51%, Ti 27%, O 23%"}, {"frequency_cm-1": 122, "symmetry": "Bu (⊥ b)", "relative_intensity": 3, "raman_active": false, "kinetic_energy": "Na 76%, O 18%"}, {"frequency_cm-1": 127, "symmetry": "Ag", "relative_intensity": null, "raman_active": true, "kinetic_energy": "Ti 52%, Na 27%, O 20%"}, {"frequency_cm-1": 139, "symmetry": "Au (∥ b)", "relative_intensity": 0, "raman_active": false, "kinetic_energy": "Na 65%, Ti 18%, O 17%"}, {"frequency_cm-1": 142, "symmetry": "Ag", "relative_intensity": null, "raman_active": true, "kinetic_energy": "Na 55%, O 27%, Ti 18%"}, {"frequency_cm-1": 149, "symmetry": "Ag", "relative_intensity": null, "raman_active": true, "kinetic_energy": "Na 58%, O 21%, Ti 20%"}, {"frequency_cm-1": 151, "symmetry": "Bg", "relative_intensity": null, "raman_active": true, "kinetic_energy": "Ti 51%, O 27%, Na 22%"}, {"frequency_cm-1": 160, "symmetry": "Au (∥ b)", "relative_intensity": 0, "raman_active": false, "kinetic_energy": "O 49%, Ti 44%"}, {"frequency_cm-1": 164, "symmetry": "Bu (⊥ b)", "relative_intensity": 5, "raman_active": false, "kinetic_energy": "Na 75%"}, {"frequency_cm-1": 181, "symmetry": "Ag", "relative_intensity": null, "raman_active": true, "kinetic_energy": "Ti 38%, Na 35%, O 27%"}, {"frequency_cm-1": 190, "symmetry": "Bg", "relative_intensity": null, "raman_active": true, "kinetic_energy": "Ti 52%, O 41%"}, {"frequency_cm-1": 194, "symmetry": "Ag", "relative_intensity": null, "raman_active": true, "kinetic_energy": "O 50%, Ti 26%, Na 24%"}, {"frequency_cm-1": 194, "symmetry": "Bu (⊥ b)", "relative_intensity": 0, "raman_active": false, "kinetic_energy": "O 58%, Ti 26%, Na 16%"}, {"frequency_cm-1": 199, "symmetry": "Bg", "relative_intensity": null, "raman_active": true, "kinetic_energy": "Ti 59%, O 39%"}, {"frequency_cm-1": 200, "symmetry": "Au (∥ b)", "relative_intensity": 0, "raman_active": false, "kinetic_energy": "Ti 70%, O 26%"}, {"frequency_cm-1": 203, "symmetry": "Bu (⊥ b)", "relative_intensity": 14, "raman_active": false, "kinetic_energy": "O 53%, Ti 41%"}, {"frequency_cm-1": 209, "symmetry": "Bg", "relative_intensity": null, "raman_active": true, "kinetic_energy": "Ti 52%, O 48%"}, {"frequency_cm-1": 212, "symmetry": "Ag", "relative_intensity": null, "raman_active": true, "kinetic_energy": "Ti 55%, O 42%"}, {"frequency_cm-1": 230, "symmetry": "Bu (⊥ b)", "relative_intensity": 2, "raman_active": false, "kinetic_energy": "Ti 54%, O 43%"}, {"frequency_cm-1": 235, "symmetry": "Au (∥ b)", "relative_intensity": 0, "raman_active": false, "kinetic_energy": "O 72%, Ti 26%"}, {"frequency_cm-1": 242, "symmetry": "Bu (⊥ b)", "relative_intensity": 4, "raman_active": false, "kinetic_energy": "Ti 63%, O 34%"}, {"frequency_cm-1": 245, "symmetry": "Au (∥ b)", "relative_intensity": 0, "raman_active": false, "kinetic_energy": "O 48%, Ti 48%"}, {"frequency_cm-1": 247, "symmetry": "Ag", "relative_intensity": null, "raman_active": true, "kinetic_energy": "O 65%, Ti 33%"}, {"frequency_cm-1": 252, "symmetry": "Bg", "relative_intensity": null, "raman_active": true, "kinetic_energy": "O 80%, Ti 17%"}, {"frequency_cm-1": 255, "symmetry": "Bu (⊥ b)", "relative_intensity": 7, "raman_active": false, "kinetic_energy": "O 69%, Ti 30%"}, {"frequency_cm-1": 257, "symmetry": "Ag", "relative_intensity": null, "raman_active": true, "kinetic_energy": "Ti 48%, O 46%"}, {"frequency_cm-1": 260, "symmetry": "Ag", "relative_intensity": null, "raman_active": true, "kinetic_energy": "O 59%, Ti 39%"}, {"frequency_cm-1": 270, "symmetry": "Au (∥ b)", "relative_intensity": 2, "raman_active": false, "kinetic_energy": "O 79%, Ti 21%"}, {"frequency_cm-1": 277, "symmetry": "Bg", "relative_intensity": null, "raman_active": true, "kinetic_energy": "O 69%, Ti 31%"}, {"frequency_cm-1": 279, "symmetry": "Bu (⊥ b)", "relative_intensity": 14, "raman_active": false, "kinetic_energy": "O 59%, Ti 40%"}, {"frequency_cm-1": 284, "symmetry": "Au (∥ b)", "relative_intensity": 13, "raman_active": false, "kinetic_energy": "O 71%, Ti 28%"}, {"frequency_cm-1": 291, "symmetry": "Bg", "relative_intensity": null, "raman_active": true, "kinetic_energy": "O 67%, Ti 32%"}, {"frequency_cm-1": 291, "symmetry": "Bu (⊥ b)", "relative_intensity": 7, "raman_active": false, "kinetic_energy": "O 73%, Ti 26%"}, {"frequency_cm-1": 292, "symmetry": "Ag", "relative_intensity": null, "raman_active": true, "kinetic_energy": "Ti 62%, O 36%"}, {"frequency_cm-1": 306, "symmetry": "Bu (⊥ b)", "relative_intensity": 2, "raman_active": false, "kinetic_energy": "Ti 54%, O 45%"}, {"frequency_cm-1": 307, "symmetry": "Bg", "relative_intensity": null, "raman_active": true, "kinetic_energy": "O 78%, Ti 18%"}, {"frequency_cm-1": 309, "symmetry": "Au (∥ b)", "relative_intensity": 10, "raman_active": false, "kinetic_energy": "O 79%, Ti 17%"}, {"frequency_cm-1": 314, "symmetry": "Ag", "relative_intensity": null, "raman_active": true, "kinetic_energy": "O 72%, Ti 26%"}, {"frequency_cm-1": 321, "symmetry": "Bu (⊥ b)", "relative_intensity": 11, "raman_active": false, "kinetic_energy": "O 81%, Ti 18%"}, {"frequency_cm-1": 331, "symmetry": "Ag", "relative_intensity": null, "raman_active": true, "kinetic_energy": "O 71%, Ti 27%"}, {"frequency_cm-1": 338, "symmetry": "Ag", "relative_intensity": null, "raman_active": true, "kinetic_energy": "O 82%, Ti 18%"}, {"frequency_cm-1": 343, "symmetry": "Bu (⊥ b)", "relative_intensity": 5, "raman_active": false, "kinetic_energy": "O 65%, Ti 35%"}, {"frequency_cm-1": 351, "symmetry": "Ag", "relative_intensity": null, "raman_active": true, "kinetic_energy": "O 61%, Ti 38%"}, {"frequency_cm-1": 365, "symmetry": "Ag", "relative_intensity": null, "raman_active": true, "kinetic_energy": "O 79%, Ti 20%"}, {"frequency_cm-1": 376, "symmetry": "Bu (⊥ b)", "relative_intensity": 9, "raman_active": false, "kinetic_energy": "O 78%, Ti 21%"}, {"frequency_cm-1": 389, "symmetry": "Ag", "relative_intensity": null, "raman_active": true, "kinetic_energy": "O 89%"}, {"frequency_cm-1": 397, "symmetry": "Bu (⊥ b)", "relative_intensity": 2, "raman_active": false, "kinetic_energy": "O 83%, Ti 16%"}, {"frequency_cm-1": 439, "symmetry": "Bu (⊥ b)", "relative_intensity": 7, "raman_active": false, "kinetic_energy": "O 83%, Ti 17%", "motion": "stretches Ti–O"}, {"frequency_cm-1": 440, "symmetry": "Ag", "relative_intensity": null, "raman_active": true, "kinetic_energy": "O 89%"}, {"frequency_cm-1": 453, "symmetry": "Ag", "relative_intensity": null, "raman_active": true, "kinetic_energy": "O 91%"}, {"frequency_cm-1": 473, "symmetry": "Bu (⊥ b)", "relative_intensity": 0, "raman_active": false, "kinetic_energy": "O 88%"}, {"frequency_cm-1": 477, "symmetry": "Au (∥ b)", "relative_intensity": 100, "raman_active": false, "kinetic_energy": "O 83%, Ti 17%", "motion": "stretches Ti–O"}, {"frequency_cm-1": 490, "symmetry": "Ag", "relative_intensity": null, "raman_active": true, "kinetic_energy": "O 92%"}, {"frequency_cm-1": 496, "symmetry": "Bu (⊥ b)", "relative_intensity": 3, "raman_active": false, "kinetic_energy": "O 92%"}, {"frequency_cm-1": 497, "symmetry": "Ag", "relative_intensity": null, "raman_active": true, "kinetic_energy": "O 91%", "motion": "stretches Ti–O"}, {"frequency_cm-1": 499, "symmetry": "Bg", "relative_intensity": null, "raman_active": true, "kinetic_energy": "O 84%, Ti 16%", "motion": "stretches Ti–O"}, {"frequency_cm-1": 524, "symmetry": "Au (∥ b)", "relative_intensity": 12, "raman_active": false, "kinetic_energy": "O 87%", "motion": "stretches Ti–O"}, {"frequency_cm-1": 534, "symmetry": "Bu (⊥ b)", "relative_intensity": 3, "raman_active": false, "kinetic_energy": "O 78%, Ti 22%"}, {"frequency_cm-1": 544, "symmetry": "Ag", "relative_intensity": null, "raman_active": true, "kinetic_energy": "O 72%, Ti 28%", "motion": "stretches Ti–O"}, {"frequency_cm-1": 557, "symmetry": "Bg", "relative_intensity": null, "raman_active": true, "kinetic_energy": "O 91%", "motion": "stretches Ti–O"}, {"frequency_cm-1": 567, "symmetry": "Bu (⊥ b)", "relative_intensity": 4, "raman_active": false, "kinetic_energy": "O 90%", "motion": "stretches Ti–O"}, {"frequency_cm-1": 594, "symmetry": "Bu (⊥ b)", "relative_intensity": 13, "raman_active": false, "kinetic_energy": "O 66%, Ti 34%", "motion": "stretches Ti–O"}, {"frequency_cm-1": 597, "symmetry": "Au (∥ b)", "relative_intensity": 0, "raman_active": false, "kinetic_energy": "O 94%", "motion": "stretches Ti–O"}, {"frequency_cm-1": 600, "symmetry": "Ag", "relative_intensity": null, "raman_active": true, "kinetic_energy": "O 69%, Ti 30%", "motion": "stretches Ti–O"}, {"frequency_cm-1": 635, "symmetry": "Bg", "relative_intensity": null, "raman_active": true, "kinetic_energy": "O 96%", "motion": "stretches Ti–O"}, {"frequency_cm-1": 648, "symmetry": "Bu (⊥ b)", "relative_intensity": 22, "raman_active": false, "kinetic_energy": "O 77%, Ti 23%", "motion": "stretches Ti–O"}, {"frequency_cm-1": 653, "symmetry": "Ag", "relative_intensity": null, "raman_active": true, "kinetic_energy": "O 83%, Ti 17%", "motion": "stretches Ti–O"}, {"frequency_cm-1": 658, "symmetry": "Au (∥ b)", "relative_intensity": 0, "raman_active": false, "kinetic_energy": "O 97%", "motion": "stretches Ti–O"}, {"frequency_cm-1": 679, "symmetry": "Bg", "relative_intensity": null, "raman_active": true, "kinetic_energy": "O 98%", "motion": "stretches Ti–O"}, {"frequency_cm-1": 737, "symmetry": "Bu (⊥ b)", "relative_intensity": 18, "raman_active": false, "kinetic_energy": "O 82%, Ti 18%", "motion": "stretches Ti–O"}, {"frequency_cm-1": 753, "symmetry": "Ag", "relative_intensity": null, "raman_active": true, "kinetic_energy": "O 78%, Ti 22%", "motion": "stretches Ti–O"}, {"frequency_cm-1": 805, "symmetry": "Bu (⊥ b)", "relative_intensity": 6, "raman_active": false, "kinetic_energy": "O 77%, Ti 23%", "motion": "stretches Ti–O"}, {"frequency_cm-1": 825, "symmetry": "Ag", "relative_intensity": null, "raman_active": true, "kinetic_energy": "O 80%, Ti 20%", "motion": "stretches Ti–O"}, {"frequency_cm-1": 851, "symmetry": "Bu (⊥ b)", "relative_intensity": 18, "raman_active": false, "kinetic_energy": "O 75%, Ti 25%", "motion": "stretches Ti–O"}, {"frequency_cm-1": 867, "symmetry": "Ag", "relative_intensity": null, "raman_active": true, "kinetic_energy": "O 78%, Ti 22%", "motion": "stretches Ti–O"}, {"frequency_cm-1": 906, "symmetry": "Ag", "relative_intensity": null, "raman_active": true, "kinetic_energy": "O 74%, Ti 26%", "motion": "stretches Ti–O"}, {"frequency_cm-1": 942, "symmetry": "Bu (⊥ b)", "relative_intensity": 7, "raman_active": false, "kinetic_energy": "O 81%, Ti 19%", "motion": "stretches Ti–O"}]}, "structure": {"cell": {"a": 17.257, "b": 3.709, "c": 12.065, "beta": 107.21}, "sites": [["Na", "4i", 0.0201, 0, 0.3551], ["Na", "4i", 0.0794, 0, 0.1096], ["Ti", "4i", 0.2546, 0, 0.8347], ["Ti", "4i", 0.3012, 0, 0.6048], ["Ti", "4i", 0.3472, 0, 0.3776], ["Ti", "4i", 0.3896, 0, 0.1371], ["O", "4i", 0.1428, 0, 0.8541], ["O", "4i", 0.186, 0, 0.6381], ["O", "4i", 0.2293, 0, 0.4221], ["O", "4i", 0.2705, 0, 0.2033], ["O", "4i", 0.3244, 0, 0.9729], ["O", "4i", 0.3427, 0, 0.7588], ["O", "4i", 0.3886, 0, 0.5429], ["O", "4i", 0.4307, 0, 0.3218], ["O", "4i", 0.4843, 0, 0.1215]], "relaxed_in": "r²SCAN", "starting_structure": "a calculated one from the Materials Cloud three-dimensional crystals database, as copied in the data set Massive Atomic Diversity"}, "ground_state": {"method": "r²SCAN", "program": "dft", "energy_above_hull_meV_per_atom": 28, "magnetic_order": "none"}, "notes_on_the_results": {"notes": ["The Born charges, as means over directions and each element's atoms, are 1.27 for Na, 4.68 for Ti and −2.36 for O. A line's dipole needn't follow from the mean Born charges, since their principal values run from 0.86 to 1.76 for Na, from 2.59 to 5.90 for Ti and from −5.22 to −0.79 for O.", "The lowest vibration at Γ, at 21i cm⁻¹, is too near zero to tell whether the crystal would distort."]}, "run_times": {"this_property": ["r²SCAN DFPT Γ-point phonons, permittivity and Born charges with their ground state (30 atoms, 36 k-points, further k-points of its own for the field's response): 82 s on 16 vCPUs (Intel Xeon).", "r²SCAN DFPT Γ-point phonons with their ground state (30 atoms, 120 k-points): 4.9 min on 16 vCPUs (Intel Xeon).", "Together these used 1.7 vCPU-hours."]}}